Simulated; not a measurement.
{"formula": "CaBi2O4", "space_group": "C2/m", "property": "band gap", "method": {"name": "HSE06, without phonons or spin–orbit coupling, but for the values that name the coupling", "program": "dft", "known_error": "In our tests on 150 semiconductors to which it gave 1 to 4 eV, HSE06 missed the measured gap by 0.3 eV on average, and was up to about 1 eV too narrow in ionic ones."}, "notes": ["HSE06's band edges were sought on its k-mesh, at points where the ground state's bands lie at or near their edges, and where its own levels pointed to a narrower gap. So a place that symmetry doesn't fix is usually taken from those bands, and is only rough.", "The change that spin–orbit coupling makes to the gap is from HSE06 made self-consistent with it.", "In our tests on 16 gaps under 4 eV, HSE06 with the coupling was 0.2 eV narrower than measured on average, and it can be 1 eV narrower in an ionic crystal.", "Coordinates of k are in the reciprocal axes of the conventional cell."], "structure": {"cell": {"a": 11.121, "b": 3.51, "c": 6.598, "beta": 113.29}, "sites": [["Ca", "2a", 0, 0, 0], ["Bi", "4i", 0.2093, 0, 0.726], ["O", "4i", 0.1849, 0, 0.3251], ["O", "4i", 0.3677, 0, 0.0448]], "relaxed_in": "r²SCAN+rVV10", "starting_structure": "a calculated one from the Materials Project"}, "values": {"band_gap_eV": 2.87, "gap_type": "indirect", "valence_top_at": "near k = (0.31, 0, −0.18)", "conduction_bottom_at": "zone-boundary point k = (1, 0, 0)", "least_direct_gap_eV": 3.17, "least_direct_gap_at": "zone-boundary point k = (1, 0, 0)", "band_gap_with_spin_orbit_eV": 2.81, "least_direct_gap_with_spin_orbit_eV": 3.11}, "ground_state": {"method": "r²SCAN+rVV10", "program": "dft", "energy_above_hull_meV_per_atom": 24, "band_gap_eV": 2.13, "band_gap_with_spin_orbit_eV": 2.08, "magnetic_order": "none"}, "notes_on_the_results": {"notes": ["The remaining notes are on the crystal's structure and ground state.", "The crystal's relaxation began in space group C2/m with 14 atoms in the primitive cell, and ended within 0.03 Å of a smaller cell in that group.", "The crystal lies 24 meV per atom above another structure of this formula, one from the Materials Project in space group C2/c."]}, "run_times": {"this_property": ["HSE06 single point with band energies, 2 runs (7 atoms): 9 s (36 k-points, bands at 1 k-point) and 14 s (80 k-points, bands at 2 k-points) on 16 vCPUs (AMD EPYC).", "HSE06+SOC single point with band energies (7 atoms, 36 k-points, bands at 1 k-point): 32 s on 16 vCPUs (AMD EPYC).", "Together these used 15 vCPU-minutes."]}}